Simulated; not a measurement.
{"formula": "Mo2Mn3Ni", "space_group": "P6_3/mmc", "property": "relaxed structure and formation energy", "method": {"name": "r²SCAN", "program": "dft", "known_error": "On magnetic metals in our tests, it missed measured formation enthalpies by 0.08 eV per atom and volumes by 2% on average. Its competing phases and elements may have used any of our builds. Put on one zero, their energies agreed within 0.13 meV per atom in nine of ten, but about one magnetic run in fifty ended in another state."}, "notes": ["A learned potential took the relaxation's first steps, and DFT finished it. No distortion of lower symmetry was looked for, except any that an order of spins or orbitals brings, so the crystal may be unstable against one.", "The hull is built from a list of measured and predicted phases of these elements, in the same method. Most of those were relaxed by a learned potential and then loosely by DFT, which in a few left the potential's cell as it was.", "In our tests the cohesive energies of 22 transition metals missed by 0.4 eV per atom on average, and a compound carries its elements' errors in proportion.", "The states at the Fermi level are averaged over about 0.1 eV.", "The formation energy is relative to bcc Mo, antiferromagnetic δ-Mn (lower in r²SCAN than its usual form) and ferromagnetic fcc Ni.", "Our list of phases has no other structure of this formula, so none was compared.", "A non-collinear magnetic order, of which none was calculated, may be lower.", "r²SCAN can give a metal moments that are too large, or that the real one lacks, and can choose the wrong order."], "caution": "Some of these results are doubtful; see the notes after them.", "values": {"formation_energy_eV_per_atom": 0.055, "energy_above_hull_meV_per_atom": 153, "cohesive_energy_eV_per_atom": 4.21, "band_gap_eV": 0.0, "states_at_fermi_level_per_eV_per_atom": 0.71, "unenhanced_sommerfeld_coefficient_mJ_per_K2_per_mol_of_atoms": 1.66, "density_g_per_cm3": 8.66, "volume_Å3_per_atom": 13.28, "magnetic_order": "antiferromagnetic", "kind_of_order_is_decided_in_this_method": true, "net_moment_μB_per_formula_unit": 0.0, "dimensions_of_bonding": 3, "is_polar": false, "nearest_neighbours_Å": {"Mn–Mn": 2.37, "Mn–Ni": 2.42, "Mo–Mn": 2.82}, "neighbours": {"Mo": "9 Mn at 2.82 Å, 3 Ni at 2.85 Å and 4 Mo (1 at 2.89 and 3 at 2.98 Å)", "Mn": "4 Mn (2 at 2.37 and 2 at 2.48 Å), 2 Ni at 2.42 Å and 6 Mo at 2.82 Å [icosahedron]", "Ni": "6 Mn at 2.42 Å and 6 Mo at 2.85 Å [icosahedron]"}, "shortest_distances_of_other_pairs_Å": {"Ni–Ni": 3.91}, "lowest_mixture_of_other_formulas": [{"formula": "Mn3Ni2", "space_group": "P4/mmm", "share_of_atoms": 0.417, "formation_energy_eV_per_atom": -0.235, "structure_is_by_analogy": true}, {"formula": "Mo", "share_of_atoms": 0.333}, {"formula": "Mn", "share_of_atoms": 0.25}], "energy_above_that_mixture_meV_per_atom": 153}, "structure": {"cell": {"a": 4.852, "c": 7.817}, "sites": [["Mo", "4f", "1/3", "2/3", 0.0653], ["Mn", "6h", 0.8297, 0.6594, 0.25], ["Ni", "2a", 0, 0, 0]], "relaxed_in": "r²SCAN", "before_relaxation": {"source": "a calculated one from the Alexandria database", "space_group": "P6_3/mmc", "cell": {"a": 4.663, "c": 7.882}, "sites": [["Mo", "4f", "1/3", "2/3", 0.0666], ["Mn", "6h", 0.8275, 0.655, 0.25], ["Ni", "2a", 0, 0, 0]]}}, "notes_on_the_results": {"notes": ["In its magnetic order, a distortion strains the crystal by up to 0.8% and shifts atoms by up to 0.09 Å, which is averaged out in the structure that is given."]}, "run_times": {"relaxation_and_ground_state": ["The learned potential PET-OMat, first guess at the structure, which DFT may not use (12 atoms): 8 s on 4 vCPUs (Intel Xeon).", "r²SCAN single point, 11 runs (12 atoms): from 9 s (320 k-points, light settings) to 28 s (320 k-points, spin-polarised, light settings) on 4 vCPUs (AMD EPYC), summing to 3.3 min.", "r²SCAN single point, 27 runs (spin-polarised): from 10 s (12 atoms, 320 k-points, light settings) to 2.2 min (24 atoms, 504 k-points) on 16 vCPUs (AMD EPYC), summing to 15 min.", "r²SCAN relaxation, 11 runs: from 10 s (12 atoms, 320 k-points, 5 steps) to 89 s (24 atoms, 128 k-points, spin-polarised, 8 steps) on 16 vCPUs (AMD EPYC), summing to 8.3 min.", "r²SCAN single point (24 atoms, 160 k-points, spin-polarised, light settings): 5.7 min on 16 vCPUs (AMD EPYC).", "r²SCAN single point with band energies (24 atoms, 504 k-points, bands at 217 k-points, spin-polarised): 3.5 min on 16 vCPUs (AMD EPYC).", "Together these used 8.9 vCPU-hours."]}}